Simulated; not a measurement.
{"formula": "LaMg2NbN4", "space_group": "Pmn2_1", "property": "self-trapping of a carrier as a small polaron", "of": {"carrier": "hole"}, "method": {"name": "r²SCAN supercell at one k-point, searched from several distortions in PBEsol, with the carrier's self-interaction avoided by taking its energy from an orbital of the distorted, neutral cell and its forces from a run with a twentieth of it", "program": "VASP 6.6.1, with our DFT code for the permittivities", "known_error": "In 34 cases in oxides and halides, of which only three were free holes, it agreed with measurement on whether a carrier traps itself."}, "notes": ["A starting distortion around a single atom was calculated for N, and for no other element.", "Only a few of the crystal's bonds and sites were distorted, so a trap elsewhere isn't ruled out.", "The remaining notes are on the crystal's structure and ground state.", "The gap in r²SCAN is typically 20 to 30% too narrow, by our tests."], "values": {"trapping_energy_eV": 0.0}, "structure": {"cell": {"a": 7.4, "b": 5.938, "c": 5.465}, "sites": [["La", "2a", 0, 0.1776, 0], ["Mg", "4b", 0.2493, 0.3316, 0.4846], ["Nb", "2a", 0, 0.8056, 0.4797], ["N", "2a", 0, 0.1352, 0.5322], ["N", "2a", 0, 0.786, 0.1245], ["N", "4b", 0.2162, 0.6608, 0.6055]], "relaxed_in": "r²SCAN", "starting_structure": "a calculated one from the Alexandria database"}, "ground_state": {"method": "r²SCAN", "program": "our DFT code", "energy_above_hull_meV_per_atom": 10, "magnetic_order": "none"}, "notes_on_the_results": {"notes": ["The supercell has 64 atoms, and its images lie 10.9 Å apart. In that cell, at one mean-value k-point, away from Γ, VASP relaxed three starting distortions with PBEsol, and then with r²SCAN the two lowest that stayed localised. In r²SCAN, at that k-point, the undistorted cell's highest filled orbital is 80% on N and 13% on La, counting only what lies within spheres about the atoms.", "No self-trapped hole was found. PBEsol kept the hole on and around one N (one with 1 La, 2 Mg and 1 Nb neighbours), but in r²SCAN it spread too far to count as localised. So the trapping energy is given as 0. A large polaron, wider than the cell, isn't ruled out."]}, "run_times": {"this_property": ["Our DFT code, r²SCAN single point (16 atoms, 36 k-points): 10 s on 4 vCPUs (AMD EPYC).", "Our DFT code, r²SCAN DFPT Γ-point phonons, permittivity and Born charges with their ground state (16 atoms, 36 k-points, further k-points of its own for the field's response): 41 s on 16 vCPUs (Intel Xeon).", "pydefect, finite-size charge corrections, 3 runs: 3 to 4 s each on 4 vCPUs (Intel Xeon), summing to 11 s."]}}